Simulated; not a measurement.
{"formula": "La2RhSe", "space_group": "R-3m", "property": "optical response and colour of a metal", "method": {"name": "r²SCAN+rVV10", "program": "dft", "known_error": "In our tests on 21 metals, its reflectance near 633 nm missed the measured one by 4 percentage points in the median, but by 19 to 28 in copper, TiN and AuAl₂, and in an earlier test by 38 in VN."}, "notes": ["The spectrum is that of independent particles, without local fields or spin–orbit coupling. The free electrons' damping isn't calculated, but taken as 0.1 eV. The transitions between bands are smeared by 0.1 eV, and their lifetimes, which would smooth peaks and dips, are left out.", "A reflectance is a flat surface's at normal incidence, and the colour is that of its mirror reflection in daylight. They and ε are means over polarisations. The film is free-standing and has that mean ε, and the sunlight is AM1.5G. The sphere is far smaller than the wavelength, and a value for a range is a mean over photon energy. The dip is the lowest clear local minimum from 390 to 750 nm, and its place is only rough.", "r²SCAN+rVV10 misplaces the f levels of La, so the transitions from or to them are unreliable.", "The lowest plasmon is taken as the first energy at which ε₁ rises through zero with an ε₂ under 2, or under 5 if that zero is sharp. The strongest peak of energy loss can lie far higher. Over 8 eV ε₁ often grazes zero, so the plasmon can be many eV wide, and another zero could have counted. Its energy hasn't been tested against measurement."], "structure": {"cell": {"a": 4.159, "c": 21.916}, "sites": [["La", "6c", 0, 0, 0.258], ["Rh", "3a", 0, 0, 0], ["Se", "3b", 0, 0, 0.5]], "relaxed_in": "r²SCAN+rVV10", "starting_structure": "a calculated one from the Alexandria database"}, "values": {"unscreened_plasma_energy_of_free_electrons_eV": 3.6, "least_unscreened_plasma_energy_over_polarisations_eV": 3.51, "polarisation_of_plasmon_and_onset": "none, as they are those of the mean ε", "lowest_plasmon_eV": 10.94, "interband_onset_eV": null, "reflectance_percent": {"450 nm": 41, "550 nm": 39, "633 nm": 33, "650 nm": 32}, "permittivity_at_633_nm": {"ε1": 8.7, "ε2": 7.7}, "dip_in_reflectance": {"wavelength_nm": 650, "reflectance_percent": 32}, "interband_ε2": {"0.5 eV": 4.9, "0.75 eV": 7.7, "1 eV": 7.5, "1.25 eV": 4.4, "1.5 eV": 11, "2 eV": 8.1, "3 eV": 13, "5 eV": 10}, "colour_CIELAB": {"L*": 67, "a*": 3, "b*": -4, "C*": 5}, "sunlight_absorbed_by_an_opaque_piece_percent": 61, "daylight_through_a_10_nm_film_percent": 39, "width_of_hyperbolic_range_eV": 0.0, "absorption_of_a_small_sphere_in_water_um2_per_um3": {"400 to 700 nm": 12, "700 to 1350 nm": 7.7}, "mean_interband_ε2_from_800_to_2500_nm": 7.2}, "ground_state": {"method": "r²SCAN+rVV10", "program": "dft", "energy_above_hull_meV_per_atom": 73, "magnetic_order": "none"}, "notes_on_the_results": {"notes": ["The free electrons' plasma energy is 3.60 eV (3.5 across c and 3.8 along c). The mean ε₁ first rises through zero at 1.04 eV, but with an ε₂ of 7.6 that is too damped to count as a plasmon. The lowest zero that is sharp, or has little loss, is the plasmon at 10.94 eV.", "Up to 8 eV, the mean ε₂ of the transitions between bands has 6 peaks, of which the lowest in energy and the most prominent are 9.4 at 0.9 eV, 12 at 1.6 eV, 14 at 2.8 eV and 12 at 4.7 eV. It is already over 1 at 0.3 eV, the lowest energy that is looked at, so no onset is given. A clear window, in which it stays under 1 just above the plasmon, is looked for only where the plasmon lies under 5 eV.", "Between 0.5 and 5 eV, a small sphere of it in water absorbs with its most prominent peak at 3.20 eV, where its cross-section for each volume is 27 μm² per μm³ and ε is 1.3 + 8.1i for the polarisation that absorbs most. By 5 eV that cross-section has risen further, to 49. The sphere's plasmon needs ε₁ near −3.5 and a small ε₂.", "From 0.92 eV to 1.19 eV, ε₁ is negative for one polarisation and positive for another, and that is the widest of several such stretches. But to count as hyperbolic it has to be larger in size than ε₂ in both, and no such range is 0.05 eV wide. Within that stretch it comes nearest at 1.07 eV, where ε is 2.9 + 6.2i across c and −3.3 + 8.1i along c."]}, "run_times": {"this_property": ["r²SCAN+rVV10 single point with independent-particle optics (4 atoms, 578 k-points, 289-point k-mesh for the optics, 88 bands, k·p interpolation between the k-points): 40 s on 4 vCPUs (AMD EPYC)."]}}